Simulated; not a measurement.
{"subject": "Diffusion of one Co adatom on Ir(100)", "series": ["Adatoms on Ir(100), in which the adatom changes", "Co adatoms on metals' fcc (100) faces, in which the substrate's metal changes"], "substrate": "The cell has Ir₈₀ and one adatom, in 10.84 × 10.84 Å at 90°, and is 23.2 Å high. It was cut from the fcc crystal (a = 3.834 Å in r²SCAN+rVV10), with close-packed rows along x, and its lowest 32 atoms are held. The clean slab was relaxed in each semilocal method, also from one random shake, which found nothing lower by over 0.02 eV. No other reconstruction was tried, whatever the real face does.", "method": {"r²SCAN+rVV10": "Plane-wave PAW in the DFT code, with a cutoff of 570 eV (the middle of a smooth one), 3 × 3 k-points centred on Γ, Gaussian smearing of 0.15 eV extrapolated to zero, and a dipole correction. Spin is collinear, with a free moment. Each site and saddle is converged to 0.03 eV/Å on DFT's own forces, and each saddle's DFT curvature along its path is negative or nearly zero, unless a doubt says otherwise. Forces had an SCF tolerance of 1e-6 eV an atom, which is looser than the default. Each energy had the default, and the program's search for lower electronic states.", "PBEsol": "Converged in the same way at its own lattice constant (-0.1%), with a cutoff of 420 eV. Its points began at r²SCAN+rVV10's, and it had no search of its own for other sites or paths.", "RPBE": "Converged in the same way at its own lattice constant (+1.4%), with a cutoff of 420 eV. Its points began at r²SCAN+rVV10's, and it had no search of its own for other sites or paths.", "search": "The learned potential PET-OMat-S v1.0.0, corrected to this case's 24 r²SCAN+rVV10 points, proposed the structures. From 5 unlike places it found 1 site and traced 1 path between sites, and 2 exchanges with one surface atom, of which DFT followed the lowest if it came within about 0.6 eV of the hops. Every energy here is DFT's, but which sites a saddle joins, and the stability of each point in other directions, rest on that corrected potential.", "left_out": "The energies have no zero-point or thermal part, and no spin–orbit coupling. The cell is neutral, and the surface has no defects but those named."}, "known_errors": ["Against 87 measured barriers on flat faces, mostly of metals, r²SCAN+rVV10's median error is 26% (0.08 eV), more often too high than too low, which misses our mark of 20%. Between cases that share an adatom or a substrate and differ by over 0.1 eV, it has the right order in 169 of 186 pairs, with a mean error of 47% of the mean difference. The measurements have errors too, and those of different laboratories sometimes differ severalfold. On the 67 that all three have, the median errors are 25% in r²SCAN+rVV10, 26% in PBEsol and 19% in RPBE.", "Against 26 measured adsorption energies of metal atoms, nearly all on metals, r²SCAN+rVV10's median error is 26% (0.53 eV; always guessing the measured median gives 15%), and it binds too strongly in 21. That misses our mark of 10%.", "A harder search from other starts, begun on another potential, was made for 24 random cases of this sort. It changed none of 31 barriers by over 0.03 eV, and 2 more had a value in only one of the searches. Rearranged structures are only met by chance, and it met one over 0.1 eV below the usual search's lowest in 1 of those cases. In one its lowest site was 1.6 eV (20%) higher.", "In 15 random cases on flat metals, two more layers with a finer k-mesh and more vacuum changed barriers by a mean of 0.01 eV (2% of their mean size) and at most 0.03 eV, and adsorption energies by a mean of 0.04 eV (1% or less of their mean size) and at most 0.14 eV. In 1 case the larger cell gave no barrier. In one more the two cells' lowest sites were unlike structures, 2.8 eV apart.", "In 11 random cases on flat metals, a wider cell changed barriers by a mean of 0.01 eV (3% of their mean size) and at most 0.07 eV, and adsorption energies by a mean of 0.04 eV (1% of their mean size) and at most 0.11 eV. In one more the two cells' lowest sites were unlike structures, 1.1 eV apart."], "meanings": "An adsorption energy is from the clean slab and the free atom, and is negative where the atom binds. A barrier for hopping is the highest saddle on the lowest route that was found from the adatom's lowest site to a copy of it, less that site's energy. A structure counts as rearranged, and not as a site, if an atom of the slab has left its place, or if the adatom lies over 2 Å below where it would touch the slab from above (by covalent radii). In an exchange the adatom takes a surface atom's place, and that atom becomes the adatom. Its barrier also counts from the lowest site.", "doubts": ["Some of these results are doubtful; see the notes after them."], "energies_eV": {"barrier for hopping, in the easiest direction": {"r²SCAN+rVV10": 0.92, "PBEsol": 0.987, "RPBE": 0.839}, "barrier for exchange with a surface atom": {"r²SCAN+rVV10": 1.445, "PBEsol": 1.367, "RPBE": 1.155}, "adsorption energy": {"r²SCAN+rVV10": -5.058, "PBEsol": -5.568, "RPBE": -4.278}}, "agreement_between_methods": ["The barrier for hopping spans 0.148 eV among these 3 methods, or 16% of their mean size.", "The adsorption energy spans 1.290 eV among these 3 methods, or 26% of their mean size.", "Of the easiest hop and exchange, the easiest hop is lower in r²SCAN+rVV10, PBEsol and RPBE.", "They agree on the sign of each energy that more than one of them gives."], "rates_per_second": {"about": "At 25, 100, 250 and 400 °C, for crossing one copy of that saddle from the site that its barrier counts from, by transition-state theory with no tunnelling or recrossing. Every method takes r²SCAN+rVV10's prefactors, which treat the adatom alone, on a held slab, as a quantum harmonic oscillator. The prefactors haven't been checked against measurements, and an error of 0.1 eV in a barrier changes a rate 49-fold at 25 °C and 5.6-fold at 400 °C.", "hopping, in the easiest direction": {"prefactor": "5.2e12, 5.2e12, 5.1e12, 5.1e12 (from vibrations of 4.9, 4.9 and 6.2 THz at the site, and 4.5 and 6.4 THz across the saddle)", "r²SCAN+rVV10": "1.5e-3, 1.9e0, 7.1e3, 6.6e5", "PBEsol": "1.1e-4, 2.4e-1, 1.6e3, 2.1e5", "RPBE": "3.4e-2, 2.4e1, 4.3e4, 2.7e6", "fastest_over_slowest": "3.2e2, 1.0e2, 27, 13"}, "exchange with a surface atom": {"prefactor": "5.2e12, 5.2e12, 5.1e12, 5.1e12 (assumed to be that for hopping in the easiest direction, so these rates may be tenfold off or more)", "r²SCAN+rVV10": "2.0e-12, 1.6e-7, 6.2e-2, 7.8e1", "PBEsol": "4.1e-11, 1.8e-6, 3.5e-1, 3.0e2", "RPBE": "1.6e-7, 1.3e-3, 3.8e1, 1.2e4", "fastest_over_slowest": "8.0e4, 8.3e3, 6.2e2, 1.5e2"}}, "routes_in_r²SCAN+rVV10": {"barrier for hopping, in the easiest direction": "Routes of this height span the whole plane. On the corrected potential one of them has 1 move, of 2.7 Å, and advances by (0.0, 2.7) Å.", "barrier for exchange with a surface atom": "On the corrected potential the Ir atom that is pushed out ends 3.7 Å from where the adatom was."}, "sites_and_saddles_in_r²SCAN+rVV10": {"lowest site": {"place": "a fourfold hollow", "nearest_neighbours_A": "3 Ir at 2.48, 1 Ir at 2.49", "height_over_the_clean_slab's_outermost_atom_A": 1.58, "most_displaced_atom_of_the_slab": "Ir, by 0.05 Å", "adatom's_Bader_charge_e": 0.51, "adatom's_Hirshfeld_moment_muB": 2.39, "cell's_moment_muB": 2.68, "change_in_the_work_function_eV": -0.38, "atoms_around_the_adatom_A": "Co 0.00 0.00 0.00; Ir 1.37 1.38 -1.54; Ir 1.37 -1.38 -1.54; Ir -1.38 1.38 -1.54; Ir -1.38 -1.38 -1.54; Ir 0.00 0.00 -3.38"}, "saddle of the hop": {"energy_over_the_lowest_site_eV": 0.92, "place": "a bridge", "nearest_neighbours_A": "2 Ir at 2.34", "height_over_the_clean_slab's_outermost_atom_A": 1.88, "most_displaced_atom_of_the_slab": "Ir, by 0.08 Å", "adatom's_Bader_charge_e": 0.48, "adatom's_Hirshfeld_moment_muB": 2.23, "cell's_moment_muB": 2.23, "change_in_the_work_function_eV": -0.58, "adatom's_rough_share_of_the_motion_along_the_path": 0.99, "atoms_around_the_adatom_A": "Co 0.00 0.00 0.00; Ir -1.43 0.00 -1.86; Ir 1.43 -0.01 -1.86; Ir -1.36 2.71 -1.87; Ir 1.36 2.71 -1.87; Ir -1.36 -2.72 -1.87; Ir 1.36 -2.72 -1.87; Ir 0.00 1.35 -3.67; Ir 0.00 -1.36 -3.67"}, "saddle of the exchange": {"energy_over_the_lowest_site_eV": 1.445, "nearest_neighbours_A": "1 Ir at 2.36, 2 Ir at 2.38, 1 Ir at 2.72", "height_over_the_clean_slab's_outermost_atom_A": 1.32, "most_displaced_atom_of_the_slab": "Ir, by 1.39 Å, with its neighbours 1 Co at 2.36, 2 Ir at 2.42 Å", "adatom's_Bader_charge_e": 0.43, "adatom's_Hirshfeld_moment_muB": 2.04, "cell's_moment_muB": 1.33, "change_in_the_work_function_eV": -0.17, "adatom's_rough_share_of_the_motion_along_the_path": 0.14, "atoms_around_the_adatom_A": "Co 0.00 0.00 0.00; Ir -1.66 -1.66 -0.28; Ir -1.02 1.71 -1.31; Ir 1.71 -1.02 -1.31; Ir 1.69 1.69 -1.30; Ir 0.34 0.34 -3.12; Ir -2.36 0.36 -3.12; Ir 0.36 -2.36 -3.12; Ir -0.98 -3.75 -1.30; Ir -3.75 -0.98 -1.30"}, "end of the exchange": {"nearest_neighbours_A": "1 Ir at 2.45, 1 Ir at 2.59, 2 Ir at 2.64, 2 Ir at 2.68, 3 Ir at 2.82", "height_over_the_clean_slab's_outermost_atom_A": 0.11, "most_displaced_atom_of_the_slab": "Ir, by 2.40 Å, with its neighbours 1 Co at 2.45, 2 Ir at 2.47, 1 Ir at 2.59 Å", "place": "in the place of the atom that it pushed out", "adatom's_Bader_charge_e": 0.58, "adatom's_Hirshfeld_moment_muB": 2.14, "cell's_moment_muB": 3.72, "change_in_the_work_function_eV": -0.34, "atoms_around_the_adatom_A": "Co 0.00 0.00 0.00; Ir -1.37 -1.37 1.49; Ir 1.24 1.24 -1.90; Ir 2.64 -0.09 -0.11; Ir -0.09 2.64 -0.11; Ir 1.24 -1.45 -1.89; Ir -1.45 1.24 -1.89; Ir -1.45 -1.45 -1.92; Ir -0.09 -2.82 -0.05; Ir -2.82 -0.09 -0.05; Ir 2.61 2.61 -0.11; Ir -0.10 -0.10 -3.84; Ir 2.61 -2.82 -0.11; Ir -2.82 2.61 -0.11; Ir -2.84 -2.84 -0.06"}}, "clean_surface": {"work_function_eV": {"r²SCAN+rVV10": 5.73, "PBEsol": 5.68, "RPBE": 5.4}, "top_layer's_d_band_centre_from_the_Fermi_level_eV": {"r²SCAN+rVV10": {"Ir": -2.19}}}, "free_atom": {"moment_muB": {"r²SCAN+rVV10": 3.0, "PBEsol": 3.0, "RPBE": 3.0}}, "notes_on_the_results": {"doubts": ["For the saddle of the exchange, the program warned in r²SCAN+rVV10 that it couldn't confirm the electronic state as the lowest."]}, "run_times": ["r²SCAN+rVV10 relaxation of a bulk metal in the DFT code (1 atoms): 12 s on 8 vCPUs (AMD EPYC).", "r²SCAN+rVV10 relaxation of a clean slab (80 atoms): 676 s on 16 vCPUs (AMD EPYC).", "search for sites and paths on the learned potential PET-OMat-S v1.0.0 (81 atoms): 92 s on 8 vCPUs (AMD EPYC).", "r²SCAN+rVV10 single points that steer the search in the DFT code, 3 runs (81 atoms): 513 to 1,477 s each on 16 vCPUs (AMD EPYC, Intel Xeon).", "search for sites and paths on the learned potential PET-OMat-S v1.0.0, corrected to the DFT points so far, 2 runs (81 atoms): 120 to 200 s each on 8 vCPUs (AMD EPYC).", "r²SCAN+rVV10 points that settle a minimum, and its search for lower states, in the DFT code, 2 runs (81 atoms): 1,302 to 4,302 s each on 16 vCPUs (AMD EPYC, Intel Xeon 6975P-C).", "r²SCAN+rVV10 points that settle a saddle, and its search for lower states, in the DFT code, 2 runs (81 atoms): 4,162 to 7,530 s each on 16 vCPUs (AMD EPYC, Intel Xeon).", "r²SCAN+rVV10 single point of a clean slab, with the search for lower states, in the DFT code (80 atoms): 773 s on 16 vCPUs (AMD EPYC).", "r²SCAN+rVV10 states of a free atom in the DFT code (1 atoms): 275 s on 8 vCPUs (AMD EPYC).", "r²SCAN+rVV10 single points for the adatom's vibrations in the DFT code, 2 runs (81 atoms): 2,148 to 3,790 s each on 16 vCPUs (AMD EPYC, Intel Xeon).", "PBEsol relaxation of a bulk metal in the DFT code (1 atoms): 8 s on 8 vCPUs (AMD EPYC).", "PBEsol relaxation of a clean slab, 2 runs (80 atoms): 42 to 250 s each on 16 vCPUs (AMD EPYC).", "PBEsol single point of a clean slab, with the search for lower states, in the DFT code (80 atoms): 277 s on 16 vCPUs (AMD EPYC).", "PBEsol states of a free atom in the DFT code (1 atoms): 26 s on 8 vCPUs (AMD EPYC).", "PBEsol points that settle a minimum, and its search for lower states, in the DFT code (81 atoms): 452 s on 16 vCPUs (AMD EPYC).", "PBEsol points that settle a saddle, and its search for lower states, in the DFT code, 2 runs (81 atoms): 546 to 1,007 s each on 16 vCPUs (AMD EPYC, Intel Xeon).", "RPBE relaxation of a bulk metal in the DFT code (1 atoms): 9 s on 8 vCPUs (AMD EPYC).", "RPBE relaxation of a clean slab, 2 runs (80 atoms): 30 to 284 s each on 16 vCPUs (AMD EPYC).", "RPBE single point of a clean slab, with the search for lower states, in the DFT code (80 atoms): 300 s on 16 vCPUs (AMD EPYC).", "RPBE states of a free atom in the DFT code (1 atoms): 30 s on 8 vCPUs (AMD EPYC).", "RPBE points that settle a minimum, and its search for lower states, in the DFT code (81 atoms): 682 s on 16 vCPUs (Intel Xeon).", "RPBE points that settle a saddle, and its search for lower states, in the DFT code, 2 runs (81 atoms): 423 to 1,495 s each on 16 vCPUs (AMD EPYC, Intel Xeon)."]}